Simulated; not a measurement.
{"step": "W(CH3)6* → W(CH3)5* + CH3*", "covered_by": "Si*, 18 in the cell, or 14.5 a nm²", "face": "tetragonal WSi₂(112)", "about": "Part of a network of reactions for the thermal atomic layer deposition of WSi2 on itself. The slab was cut from the crystal at rev-vdW-DF2's lattice (a = 3.226, c = 7.858 Å), and is 8.4 Å thick, with its lowest 57% of atoms held and Si outermost. In rev-vdW-DF2 it had the lowest surface energy of 19 endings of 9 low-index faces that aren't polar, each in its smallest cell, at chemical potentials midway between those of the film's equilibria with its two neighbouring solids. In rev-vdW-DF2's tests of this slab with Cl, CO and an adatom, a finer k-mesh than the energies' moved an energy of adsorption by up to 0.005 eV (0.3%), a wider cell (where the site was the same) by 0.04 eV (2.4%), and more held layers by 0.09 eV (5.5%), where the percentages are of those energies' mean size. Its outer atoms shift off their symmetric places, in patterns that lie within 0.02 eV a cell of one another. The film is taken to be this form of the crystal, though it may grow in another, or be amorphous.", "method": "Plane-wave PAW DFT in our DFT code. rev-vdW-DF2 made the structures and vibrations, from starts that learned potentials proposed, and r²SCAN+rVV10, optB88-vdW and RPBE are single points on those structures. optB88-vdW is close kin to rev-vdW-DF2, so their agreement shows little. RPBE has no dispersion, so it binds large fragments too weakly, to the slab and to each other. A star marks what is adsorbed. Energies are electronic, with no zero-point energy unless they say so. PET-MAD ran with D3 dispersion. The slab is W24Si60, with its lowest 48 atoms held, in a cell of 1.24 nm² by 30 Å, with a dipole correction. Its k-mesh is 2×2 shifted for structures and 3×3 for energies, which are extrapolated from a Gaussian smearing of 0.2 eV. Each energy had a search for lower electronic states. rev-vdW-DF2's also tested for a magnet, and the other methods have spin only where it found one. In a bond or a structure the slab's atoms are marked (s) and the layer's (l), and z is from the slab's highest atom under the layer alone. Atoms count as bonded within 1.22 times the sum of their covalent radii plus 0.1 Å, and hollows of different stacking aren't told apart. Wavenumbers are with the slab held still, so by the reduced mass the stretch of a bond to one of its atoms is too low, by up to about half where that atom is much the lighter. The layer is held still too, so the stretch of a heavy atom's bond to one of its light atoms can be several times too low. The layer serves as the surface. Its atoms stay near their places in the lowest arrangement found in which all touch the slab, and none of the slab's moves by over about 1.8 Å. Each energy is taken against that layer alone. Whatever the equation names is added to the whole layer. Whether such a layer would form, or last at a process's temperature, isn't tested here. Each reactant and product is at its lowest found, in a cell of its own with the whole layer. But W(CH3)6* was sought by landing the free molecule, so a lower form may lie behind a barrier. A path may pass through such a form, and the values still count from the given one.", "the_layer_alone_in_rev-vdW-DF2": {"copies_by_their_bonds": {"Si to 1 Si": 7, "Si to 2 Si and 1 W": 6, "Si to 2 Si": 2, "Si to 1 Si and 1 W": 1, "Si to 3 Si and 1 W": 1, "Si to 3 Si": 1}, "contacts_of_bonding_length_between_copies": {"Si–Si": 27}, "it_rebuilds_the_face": "It moves atoms of the slab by up to about 1.4 Å."}, "search": "The learned potential PET-MAD began 18 scans and 40 guesses with the bonds half made, and refined the lowest. DFT tried 2 of its lowest paths, and a lower one may exist. Moves between sites are taken to be faster than the step.", "known_errors": ["Against 15 barriers of small molecules on Ru, Rh, Ir and NiAl, derived from measurements (three are those of functionals that match molecular beams, one of them RPBE), the mean absolute error was 0.41 eV (46% of the mean size) in rev-vdW-DF2, 0.50 (55%) in r²SCAN+rVV10, 0.35 (39%) in optB88-vdW and 0.16 (18%) in RPBE. On average rev-vdW-DF2 put the 7 from the gas 0.56 eV (77%) too low, the 5 splittings on the surface 0.29 eV (31%) too low and the 3 recombinations 0.28 eV (22%) too high. In rev-vdW-DF2, 29 differences between them of over 0.2 eV (0.87 on average) were 58% off, and 86% had the right sign. So rev-vdW-DF2 missed our pass mark (0.2 eV and 25%, with differences under 50% off and 85% right in sign). RPBE met it. Trends between faces are barely tested. No measured case had a halogen, a precursor or a large ligand, or was on Mo or a silicide.", "In all 26 whole reactions that were checked against tabulated enthalpies (of metal halides, carbonyls and RuO₄), all four methods put the way from the gaseous precursor to the film too far uphill, by a mean 1.6 to 1.9 eV a molecule (47% to 57% of the mean size). Their spread doesn't show this error, and how it's shared among the steps is unknown.", "That check is of clean faces. Among spectators only two values were checked, water's binding among O on Ru and CO's barrier to burning among O on Rh (with 0.44 of a layer, against the measured 0.5), and the mean absolute error was 0.18 eV (20% of the mean size) in rev-vdW-DF2, 0.33 (37%) in r²SCAN+rVV10, 0.18 (21%) in optB88-vdW and 0.27 (30%) in RPBE. These are too few for a pass.", "A lower arrangement may exist. A fragment that is no step's reactant has seldom had such a start.", "Of 161 random states and tops on covered faces, a search twice as long from another seed found one lower by over 0.1 eV for 29 (18%), by 1.12 eV at most, and only a higher one for 25. It found one for 1 of the 2 that had none.", "In 14 random cases with no spin in the narrower cells, VASP's r²SCAN+rVV10 gave the saddles' heights over their two ends within 0.008 eV of this program's on average (1.0% of their mean size), and 0.04 eV at worst."], "outcome": "The top is a saddle that was converged on DFT's forces, with a negative curvature along its mode. DFT relaxations from its two sides gave the structures before and after it. Those could stop at 0.05 eV/Å, so either may be a shelf and no true minimum.", "top_above_the_reactants_eV": {"covered": {"rev-vdW-DF2": 0.71, "r²SCAN+rVV10": 0.69, "optB88-vdW": 0.71, "RPBE": 0.05, "range": "0.66 eV, 122% of their mean size (0.02 eV without RPBE)"}, "clean": {"rev-vdW-DF2": 0.11, "r²SCAN+rVV10": 0.05, "optB88-vdW": 0.17, "RPBE": 0.04}}, "top_above_the_free_molecule_eV": {"covered": {"rev-vdW-DF2": 0.01, "r²SCAN+rVV10": 0.01, "optB88-vdW": -0.08, "RPBE": 0.93, "range": "1.01 eV, 392% of their mean size (0.09 eV without RPBE)", "signs": "differ, but only by RPBE's"}, "clean": {"rev-vdW-DF2": -0.48, "r²SCAN+rVV10": -0.55, "optB88-vdW": -0.56, "RPBE": 0.41}}, "rise_of_the_top_from_the_clean_face_eV": {"rev-vdW-DF2": 0.49, "r²SCAN+rVV10": 0.56, "optB88-vdW": 0.48, "RPBE": 0.52, "range": "0.08 eV, 16% of their mean size (0.08 eV without RPBE)", "signs": "agree"}, "rates": {"about": "By transition-state theory, at kT/h over the highest in free energy of the top and the two sides, with no tunnelling, diffusion or count of equivalent paths. Where two fragments meet, a constant is per site, and is to be multiplied by both coverages. The adsorbate's atoms vibrate harmonically on a rigid slab, with imaginary modes and those under 50 cm⁻¹ raised to that, which understates the entropy of what is loosely bound. They leave out the layer's own vibrations and the entropy of its arrangements. The products apart have no energy here, so no rise to them is counted.", "°C": [200, 300, 400], "forward": {"rev-vdW-DF2_zero_point_change_to_the_top_eV": -0.02, "rev-vdW-DF2_prefactor_over_the_top_at_300_°C_per_s": "7.0e+13", "log10_rate_constant_per_s": {"rev-vdW-DF2": [6.5, 7.8, 8.8], "r²SCAN+rVV10": [6.6, 8.0, 8.9], "optB88-vdW": [6.4, 7.7, 8.7], "RPBE": [13.0, 13.1, 13.1], "range": [6.6, 5.4, 4.4], "range_without_RPBE": [0.2, 0.3, 0.2]}}, "from_the_gas": {"about": "Of an ideal gas that is trapped at every collision, and then either leaves or takes this step, on 15 sites a nm².", "collisions_per_site_and_s_at_10_Pa": [4900.0, 4400.0, 4100.0], "log10_chance_per_collision": {"rev-vdW-DF2": [-4.6, -4.4, -4.2], "r²SCAN+rVV10": [-4.5, -4.3, -4.1], "optB88-vdW": [-3.6, -3.6, -3.5], "RPBE": [-14.9, -13.0, -11.6], "range": [11.3, 9.4, 8.1], "range_without_RPBE": [1.0, 0.8, 0.7]}}}, "in_rev-vdW-DF2": {"apart": {"W(CH3)6*": "W to 1 Si", "CH3*": "C to 1 Si"}, "along_the_path": {"before": {"eV_against_the_top_on_the_structures_mesh": -0.49, "parting_W1–C2_Å": 2.19, "bonded": "no bond to the slab"}, "top": {"eV_against_the_top_on_the_structures_mesh": 0.0, "parting_W1–C2_Å": 2.47, "bonded": "C to 1 Si"}, "after": {"eV_against_the_top_on_the_structures_mesh": -1.1, "parting_W1–C2_Å": 5.22, "bonded": "W to 1 Si; C to 1 Si"}}, "at_the_top": {"bonds_to_the_slab_Å": {"C2–Si(l)": [2.23]}, "own_bonds_Å": {"W1–C2": 2.47, "W1–C6": 2.17, "W1–C10": 2.12, "W1–C14": 2.12, "W1–C18": 2.16, "W1–C22": 2.11}, "bader_charge_e": -0.05, "bader_charges_e": {"W1": 1.92, "C2": -0.47, "C6": -0.3, "C10": -0.35, "C14": -0.36, "C18": -0.29, "C22": -0.41}, "work_function_eV": {"the_layer_alone": 4.77, "with_it": 3.96}, "wavenumbers_cm-1": "449i 15 29 42 50 70 85 118 133 156 166 195 204 210 221 231 270 289 304 342 359 374 447 467 486 501 538 561 604 634 659 671 681 689 719 724 781 791 887 912 1164 1167 1177 1181 1206 1288 1330 1358 1365 1365 1369 1377 1385 1390 1401 1411 1428 2892 2895 2901 2907 2917 2930 2960 2975 2984 2989 2993 3003 3011 3015 3019 3027 3125 3193", "structure_Å": "W1 0.00 0.00 5.96; C2 -1.17 1.25 4.17; H3 -2.15 0.91 4.48; H4 -0.50 0.59 3.60; H5 -0.86 2.26 4.39; C6 1.48 1.34 5.11; H7 2.28 1.44 5.87; H8 1.93 0.85 4.23; H9 1.15 2.35 4.82; C10 -0.24 -0.56 8.00; H11 0.59 -0.21 8.63; H12 -1.18 -0.22 8.44; H13 -0.23 -1.67 8.01; C14 1.79 -1.14 6.05; H15 1.46 -2.16 6.34; H16 2.50 -0.78 6.81; H17 2.31 -1.21 5.09; C18 -0.55 1.87 6.91; H19 -0.04 1.98 7.88; H20 -1.63 1.74 7.12; H21 -0.41 2.78 6.33; C22 -1.38 -1.37 5.15; H23 -2.39 -1.18 5.57; H24 -1.47 -1.47 4.06; H25 -1.03 -2.35 5.55; Si(l) -1.91 1.82 2.15"}}, "notes": ["W(CH3)6* is bound differently on the clean face (no bond to the slab), so the two faces' values are of unlike states.", "In RPBE the reactant lies above the free molecule at this structure, so barriers and rates from that state mean little there."], "doubts": ["Some of these results are doubtful; see the notes after them."], "notes_on_the_results": {"doubts": ["In rev-vdW-DF2 3 of 5 starts of W(CH3)6* didn't stay as they were. The lowest of those moved an atom of the surface by 1.7 Å, 0.19 eV above the given state.", "CH3* moves distant atoms of the slab or the layer by up to 0.59 Å, so its energy may include a change of the face itself.", "In rev-vdW-DF2 1 of 4 starts of CH3* didn't stay as they were. The lowest of those moved an atom of the surface by 1.8 Å, 0.45 eV above the given state."]}, "run_times": ["a search for a fragment's layers with the learned potential PET-MAD (113 atoms): 3,032 s on 16 vCPUs (AMD EPYC).", "anneals by molecular dynamics, and relaxations with a learned potential, and not DFT (102 atoms): 103 s on one shared H100.", "relaxations with a learned potential, and not DFT (102 atoms): 2 s on one shared H100.", "rev-vdW-DF2 relaxation of a slab in our DFT code, 4 runs (102 atoms): 54 to 123 s each on 16 vCPUs (AMD EPYC).", "rev-vdW-DF2 single point on a slab in our DFT code, with a search for lower electronic states, 4 runs (102 to 127 atoms): 35 to 987 s each on 16 vCPUs (AMD EPYC, Intel Xeon).", "a search for a fragment's poses with the learned potential PET-MAD (127 atoms): 1,169 s on 16 vCPUs (AMD EPYC).", "a search for a step's saddles with the learned potential PET-MAD, 2 runs (127 atoms): 2,577 to 6,145 s each on 16 vCPUs (Intel Xeon).", "rev-vdW-DF2 search for a saddle and its ends in our DFT code, with the learned potential PET-MAD choosing the steps (127 atoms): 4,722 s on 16 vCPUs (Intel Xeon).", "r²SCAN+rVV10 single point on a slab in our DFT code, with a search for lower electronic states, 2 runs (102 to 127 atoms): 143 to 268 s each on 16 vCPUs (AMD EPYC, Intel Xeon).", "optB88-vdW single point on a slab in our DFT code, with a search for lower electronic states, 2 runs (102 to 127 atoms): 108 to 178 s each on 16 vCPUs (Intel Xeon).", "RPBE single point on a slab in our DFT code, with a search for lower electronic states, 2 runs (102 to 127 atoms): 34 to 83 s each on 16 vCPUs (AMD EPYC, Intel Xeon).", "rev-vdW-DF2 force constants of an adsorbate by finite differences in our DFT code, 5 runs (127 atoms): 429 to 1,357 s each on 16 vCPUs (AMD EPYC, Intel Xeon)."]}